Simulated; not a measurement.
{"film": "amorphous In–Si–Zn oxide (In:Si:Zn = 3:1:2)", "defect": "one added H", "series": "Added H atoms in amorphous In–Si–Zn oxide (In:Si:Zn = 3:1:2), from site to site", "method": "Plane-wave PAW DFT in our DFT code, at the one k-point (¼, ¼, ¼) and at the film's own fixed lattice. r²SCAN found the structures, with the middle of a smooth cutoff at 330 eV in the searches and then at 540 eV. HSE06, DD-PBE0 and HISS are single points at those structures, at 510 eV. DD-PBE0 has 1/ε∞ = 0.282 of exact exchange, by the film's calculated ε∞, and HISS is a double range-separated hybrid. An even number of electrons was relaxed without spin, and then tested for a lower magnetic state in r²SCAN, but in the hybrids only at saddles with a narrow gap. \"HSE06, relaxed\" is no single point, but has each structure converged again in HSE06. At each charge DFT relaxed starting structures about the site, and for a full shell that stayed there a learned potential proposed more. The lowest form at the site was taken, which needn't be the lowest in the cell. Where hops were searched, it then settled, step by step, into any lower minimum that it reaches with its electrons kept, either over less than 0.2 eV or, if that minimum is no hop away, by a way no higher than its lowest hop. Values are for the settled form unless they say otherwise. H was searched throughout one sphere, of radius 3.5 Å about an O, so its forms lie at different places. At +1 it's a hydroxyl. At −1 it was searched as H⁻ on metal, and separately as a hydroxyl beside two electrons that metals trap within 4.2 Å of the H, and a level takes the lower of those in each method unless it says otherwise. That second search mostly began by drawing two metals together as the O between them made way, or by making room for a lone pair on any Sn, Sb or Ge. It had no learned potential, hops or settling, so how fast its form arises is unknown, and charge 0 wasn't started from it. A hop moves an O or H by over 1.5 Å to another site, or changes what an H is bonded to. It keeps any trapped electrons at every minimum and saddle on its way, and in r²SCAN has a barrier back of at least 0.15 eV. Its barrier is r²SCAN's highest saddle over the start, with no zero-point energy or correction for images. Where it has several, those within 0.1 eV of that one were tested too, and some lower ones, as where its prefactor is large. Its rate adds the waiting time over any of them that lengthens the wait by a quarter or more in some method. An untested one may still be the slowest. A rate is along that one way, and counts no time in any minimum but the start. A hop's end may fall further. A single hop may be undone, so these aren't the activation energies of diffusion. Climbing-image nudged elastic bands (NEBs) ran towards the likeliest neighbouring minima. A saddle was sought at each hump, and any that converged was relaxed down both sides, until saddles, or NEBs with no hump, joined the two ends, or a few rounds had run. The lowest hops found are given, with each sort of end in turn. Rates are from harmonic transition-state theory with quantum modes and no thermal expansion, times Skodje and Truhlar's tunnelling factor for a parabolic barrier. A prefactor is one saddle's rate divided by exp(−barrier/kT), so it includes the zero-point energy, which the barrier leaves out. Every method's rate has r²SCAN's prefactor, in which any other mode within 15 cm⁻¹ of zero counts as 15. The modes are the whole cell's, at the lower cutoff. Structures and charges are r²SCAN's. A metal counts as bonded to O and to H within 2.65 and 2.45 Å for In, 2.15 and 1.95 Å for Si and 2.5 and 2.25 Å for Zn. A bond to O is broken or made if it passes that by 0.15 Å on both sides. Coordinates are in Å from the O, the vacant site, the H or the middle of two H.", "film's_making": "The film is modelled by 6 cubic and periodic cells of 145 atoms, with no surface and no hydrogen of their own. They're fully oxidised (In at +3, Si at +4, Zn at +2), so no cation dopes them, and they have no carriers. A learned potential cooled each from a melt, at 30 K/ps from 1,900 to 700 K, at no pressure. Its cations began mixed at random, and cells so small can't show whether they would separate. r²SCAN relaxed the cells to zero pressure, though a cube keeps a shear stress, mostly of 1 to 2 GPa, and aged them: it put a vacancy (neutral, and +2) or a proton at each O, or a hydride beside each metal atom, relaxed, undid that and relaxed again, and kept forms that were over 0.04 eV lower with no O–O or metal–metal bond. A wider search can still find lower ones. A sputtered or ALD film isn't made so, and its structure may differ.", "known_errors": "A random sample of defects was repeated, across some tens of amorphous oxides of In or Sn with various other cations. At the same structures, 55 r²SCAN barriers differed in VASP by 0.04 eV (root mean square; 5% of their mean). Against the RPA at the same structures, 227 barriers differed by 14% of their mean in r²SCAN, 8% in HSE06, 7% in DD-PBE0 and 18% in HISS (root mean squares). On average r²SCAN's were 7% lower, and HISS's 7% higher. The following tests are of the same methods in amorphous In–Ga–Zn oxides, and not in this film. At 34 sites r²SCAN's search was repeated with twice the effort and another seed. Of their 50 lowest barriers, 37 stayed within 0.05 eV. The rest moved by a median of 24%, and three several-fold, mostly as the defect began in another form. At the full cutoff and with opposite finite differences, 12 hops' r²SCAN prefactors moved by 0.08 of a decade (root mean square; 20%), but the harmonic approximation itself wasn't tested. Converged again in cells eight times as large, in r²SCAN at the lower cutoff, 61 barriers moved by 0.10 eV (root mean square; 12% of their mean), and most where the defect rearranges the film widely. Nine more had saddles whose filled level lay over r²SCAN's conduction edge or within 0.3 eV of it, and at least four of those ionised. Even with their electrons kept at the defect, the nine fell by 25% on average (17% in HSE06 at those structures), and two by over 75%. ", "lab_check": "Nothing that this method gives for defects in this film has been checked against measurements. Against six measured amorphous oxides with Sn or Mg, HSE06's gaps were on average 31% too narrow, and HISS's and DD-PBE0's 12 and 15% off (root mean squares). What follows is of the same method in oxides of In, Ga and Zn alone. We found no measurement of single hops in a film, or of H⁻'s, so only H⁺'s long-range diffusion was tested. For H⁺ in crystalline In₂O₃, HSE06's diffusivity at 450 °C was 6 times the measured one, within our bar of 30 times, but its activation energy was 44% (0.21 eV) too high, which misses our bar of 25%. In amorphous InGaZnO₄, HSE06's diffusivity (a geometric mean of eight cells) was off from four measured ones by a factor of 12 (from the logarithms' root mean square), within the bar of 30, being about 12 times too low at 100 °C and 19 times too high at 400. Its activation energy was 54% (0.44 eV) over the slope through those four, which misses the bar of 25%, and the other methods' were 46 to 68% over. The search was widened after the first comparison, in which HSE06 had a factor of 14 and 61%. The four are from one study, by way of a later paper's figure, of films rich in H whose ratio we took to be 1:1:1, and don't lie on one line: deuterium's slope up to 200 °C is 0.89 eV, and H's from 300 °C is 1.29. In crystalline ZnO, where we set no bar as measured slopes disagree, HSE06's diffusivity at 300 °C was about 85 times two measured ones, which traps may lower. Models of films' anneals and transistors' drift that were built on like calculations have missed their tests against measurements.", "cell": {"atoms": "In30 Si10 Zn20 O85", "side_Å": 12.18, "film's_density_g/cm³": 5.81}, "site": "cell 1, site 92, an O that was chosen at random, apart from its cell's others", "charges": [{"charge": "+1", "start": {"hydrogen_is": "a hydroxyl", "hydrogen": [{"nearest_O_Å": 0.978, "next_O_Å": 1.79, "between_those_O_Å": 2.74, "nearest_O's_metals": "In at 2.10 Å (5 O), In at 2.36 Å (5 O), In at 2.40 Å (6 O)", "Bader_charge_e": 0.63}]}, "search": "17 relaxations at neighbouring places, 26 NEBs and 32 saddles", "hops": [{"hop": "the proton moves to another O", "saddles_on_the_way": 2, "H_moves_Å": [1.78], "film's_change": {"furthest_move": "O by 0.72 Å", "move_over_0.5_Å": "3 O and 2 Zn", "bonds_broken": "3 Zn–O", "bonds_made": "1 In–O, 1 Si–O and 3 Zn–O"}, "saddle": {"its_unstable_mode_moves_most": "H", "hydrogen": [{"nearest_O_Å": 1.176, "next_O_Å": 1.32, "between_those_O_Å": 2.5, "nearest_O's_metals": "Zn at 1.89 Å (4 O), In at 2.12 Å (5 O), In at 2.34 Å (5 O)", "Bader_charge_e": 0.61}], "atoms_within_3.5_Å_of_the_moving_H_xyz": "H 0.00 0.00 0.00; O 0.54 -0.21 1.02; O -0.67 0.36 -1.08; Zn 1.03 -2.00 0.63; In 0.04 2.37 -0.71; O 2.10 1.25 -0.55; O 1.73 -1.35 -1.27; In -0.95 0.42 2.39; O -0.75 2.24 1.26; O -0.84 -2.76 0.16; In -2.63 -0.30 -1.21; In 2.24 1.31 1.54; Si 2.73 0.01 -1.36; O -2.97 -1.44 0.60; Si -1.95 -2.51 1.27; O -1.35 -1.75 2.62", "imaginary_wavenumber_cm⁻¹": 854}, "end": {"hydrogen_is": "a hydroxyl", "hydrogen": [{"nearest_O_Å": 0.978, "next_O_Å": 2.17, "between_those_O_Å": 2.63, "nearest_O's_metals": "Zn at 1.92 Å (4 O), In at 2.18 Å (5 O), In at 2.36 Å (5 O)", "Bader_charge_e": 0.6}]}, "end_over_the_start_eV": {"r²SCAN": 0.53, "HSE06": 0.5, "DD-PBE0": 0.51, "HISS": 0.6, "HSE06, relaxed": 0.51}, "barrier_eV": {"r²SCAN": 0.83, "HSE06": 0.8, "DD-PBE0": 0.83, "HISS": 0.95, "HSE06, relaxed": 0.81}, "barrier's_range_across_methods": {"eV": 0.15, "percent_of_their_mean": 18}, "zero-point_change_eV": -0.14, "rates": {"100 °C": {"prefactor_THz": 640.0, "log10_of_the_rate_per_second": {"r²SCAN": 3.6, "HSE06": 4.0, "DD-PBE0": 3.6, "HISS": 2.0, "HSE06, relaxed": 3.9}, "range_in_decades": 2.0, "H's_rate_over_D's": 4.3}, "250 °C": {"prefactor_THz": 160.0, "log10_of_the_rate_per_second": {"r²SCAN": 6.2, "HSE06": 6.5, "DD-PBE0": 6.2, "HISS": 5.1, "HSE06, relaxed": 6.4}, "range_in_decades": 1.4, "H's_rate_over_D's": 2.8}, "400 °C": {"prefactor_THz": 81.0, "log10_of_the_rate_per_second": {"r²SCAN": 7.7, "HSE06": 7.9, "DD-PBE0": 7.7, "HISS": 6.8, "HSE06, relaxed": 7.9}, "range_in_decades": 1.1, "H's_rate_over_D's": 2.3}}}, {"hop": "the proton moves to another O", "saddles_on_the_way": 2, "H_moves_Å": [3.85], "film's_change": {"furthest_move": "In by 0.79 Å", "move_over_0.5_Å": "1 In, 2 Zn and 3 O", "bonds_broken": "1 In–O and 3 Zn–O", "bonds_made": "2 In–O and 3 Zn–O"}, "saddle": {"its_unstable_mode_moves_most": "H", "hydrogen": [{"nearest_O_Å": 1.188, "next_O_Å": 1.24, "between_those_O_Å": 2.41, "nearest_O's_metals": "In at 2.12 Å (5 O), In at 2.22 Å (6 O)", "Bader_charge_e": 0.59}], "atoms_within_3.5_Å_of_the_moving_H_xyz": "H 0.00 0.00 0.00; O 0.91 -0.32 0.69; O -1.13 0.14 -0.49; In -0.76 -1.41 1.40; In 1.77 0.74 -1.62; In -1.30 2.27 -0.40; O -0.10 2.41 1.54; In 1.91 1.40 1.68; Zn -2.42 -1.17 -1.13; O 1.18 -0.94 -2.53; O 0.42 2.45 -1.73; O -1.97 0.04 2.38; O 0.11 -2.96 -1.28; O 2.77 1.79 -0.20; O -2.07 -2.60 0.29", "imaginary_wavenumber_cm⁻¹": 812}, "end": {"hydrogen_is": "a hydroxyl", "hydrogen": [{"nearest_O_Å": 0.972, "next_O_Å": 2.2, "between_those_O_Å": 3.12, "nearest_O's_metals": "Zn at 2.02 Å (4 O), In at 2.29 Å (6 O), In at 2.32 Å (5 O)", "Bader_charge_e": 0.59}]}, "end_over_the_start_eV": {"r²SCAN": 0.39, "HSE06": 0.5, "DD-PBE0": 0.51, "HISS": 0.58, "HSE06, relaxed": 0.51}, "barrier_eV": {"r²SCAN": 1.0, "HSE06": 1.07, "DD-PBE0": 1.09, "HISS": 1.18, "HSE06, relaxed": 1.07}, "barrier's_range_across_methods": {"eV": 0.17, "percent_of_their_mean": 16}, "zero-point_change_eV": -0.13, "rates": {"100 °C": {"prefactor_THz": 780.0, "log10_of_the_rate_per_second": {"r²SCAN": 1.3, "HSE06": 0.4, "DD-PBE0": 0.1, "HISS": -1.0, "HSE06, relaxed": 0.4}, "range_in_decades": 2.3, "H's_rate_over_D's": 4.5}, "250 °C": {"prefactor_THz": 240.0, "log10_of_the_rate_per_second": {"r²SCAN": 4.7, "HSE06": 4.0, "DD-PBE0": 3.8, "HISS": 3.1, "HSE06, relaxed": 4.1}, "range_in_decades": 1.6, "H's_rate_over_D's": 2.9}, "400 °C": {"prefactor_THz": 130.0, "log10_of_the_rate_per_second": {"r²SCAN": 6.6, "HSE06": 6.1, "DD-PBE0": 5.9, "HISS": 5.3, "HSE06, relaxed": 6.1}, "range_in_decades": 1.3, "H's_rate_over_D's": 2.4}}}, {"hop": "the proton moves to another O", "saddles_on_the_way": 2, "H_moves_Å": [3.23], "film's_change": {"furthest_move": "Zn by 0.66 Å", "move_over_0.5_Å": "1 Zn and 1 O", "bonds_broken": "2 Zn–O", "bonds_made": "1 In–O and 1 Zn–O"}, "saddle": {"its_unstable_mode_moves_most": "O", "hydrogen": [{"nearest_O_Å": 0.985, "next_O_Å": 1.98, "between_those_O_Å": 2.86, "nearest_O's_metals": "Si at 1.66 Å (4 O), In at 2.18 Å (6 O)", "Bader_charge_e": 0.64}], "moving_O's_metals": "In at 2.02 Å (6 O), In at 2.09 Å (5 O)", "atoms_within_3.5_Å_of_the_moving_O_xyz": "O 0.00 0.00 0.00; H -0.80 -1.44 -1.09; In -1.76 -0.10 0.99; In -0.14 1.39 -1.55; In 0.84 2.30 1.22; O -2.26 1.20 -1.00; O -0.80 -1.94 -1.94; O 2.42 -1.37 0.74; O -0.37 1.32 2.53; O 1.40 2.59 -0.74; O 1.77 -1.60 -1.90; O 0.21 0.13 -3.14; Si 0.47 -1.44 -2.90; Si 2.21 -2.42 -0.53; O 2.70 1.10 1.65; O 0.00 -2.50 2.23; O -2.99 -1.59 -0.26; Si 3.34 0.01 0.66", "imaginary_wavenumber_cm⁻¹": 114}, "end": {"hydrogen_is": "a hydroxyl", "hydrogen": [{"nearest_O_Å": 0.999, "next_O_Å": 1.59, "between_those_O_Å": 2.53, "nearest_O's_metals": "Si at 1.65 Å (4 O), In at 2.16 Å (6 O)", "Bader_charge_e": 0.66}]}, "end_over_the_start_eV": {"r²SCAN": 0.75, "HSE06": 0.79, "DD-PBE0": 0.8, "HISS": 0.84, "HSE06, relaxed": 0.78}, "barrier_eV": {"r²SCAN": 1.12, "HSE06": 1.21, "DD-PBE0": 1.23, "HISS": 1.3, "HSE06, relaxed": 1.21}, "barrier's_range_across_methods": {"eV": 0.17, "percent_of_their_mean": 14}, "zero-point_change_eV": -0.04, "rates": {"100 °C": {"prefactor_THz": 11.0, "log10_of_the_rate_per_second": {"r²SCAN": -2.2, "HSE06": -3.3, "DD-PBE0": -3.6, "HISS": -4.5, "HSE06, relaxed": -3.4}, "range_in_decades": 2.3, "H's_rate_over_D's": 1.2}, "250 °C": {"prefactor_THz": 8.7, "log10_of_the_rate_per_second": {"r²SCAN": 2.1, "HSE06": 1.3, "DD-PBE0": 1.1, "HISS": 0.4, "HSE06, relaxed": 1.2}, "range_in_decades": 1.7, "H's_rate_over_D's": 1.1}, "400 °C": {"prefactor_THz": 7.9, "log10_of_the_rate_per_second": {"r²SCAN": 4.5, "HSE06": 3.8, "DD-PBE0": 3.7, "HISS": 3.2, "HSE06, relaxed": 3.8}, "range_in_decades": 1.3, "H's_rate_over_D's": 1.1}}}]}, {"charge": "−1", "start": {"hydrogen_is": "H on metal", "hydrogen": [{"nearest_O_Å": 2.374, "its_metals": "In at 1.84 Å (4 O), In at 1.88 Å (5 O)", "Bader_charge_e": -0.41}]}, "search": "22 relaxations at neighbouring places, 19 NEBs and 21 saddles", "ionising": "It can give electrons to the conduction band, as it becomes a hydroxyl. In r²SCAN the lowest such way found has its top 0.87 eV over the start. That is only an upper bound, and has no rate, since the band lies well over its true edge at this k-point.", "hops": [{"hop": "H moves among the metals", "saddles_on_the_way": 2, "H_moves_Å": [3.12], "film's_change": {"furthest_move": "O by 2.03 Å", "move_over_0.5_Å": "8 O and 4 Zn", "bonds_broken": "2 In–O and 5 Zn–O", "bonds_made": "3 In–O and 6 Zn–O"}, "saddle": {"its_unstable_mode_moves_most": "H", "hydrogen": [{"nearest_O_Å": 2.198, "its_metals": "Zn at 1.57 Å (3 O)", "Bader_charge_e": -0.39}], "atoms_within_3.5_Å_of_the_moving_H_xyz": "H 0.00 0.00 0.00; Zn -1.10 1.09 -0.22; O 0.20 -2.07 -0.70; O -1.82 0.46 1.56; Si 0.46 -1.28 -2.10; In -1.58 -1.66 1.01; O 1.39 0.06 -2.16; O 1.28 1.21 2.03; O -0.11 2.72 -0.78; Zn 1.34 2.47 0.52; O -1.08 -1.00 -2.64; O -2.38 1.36 -1.71; In -0.35 0.50 3.17; In 2.96 0.00 1.63; O -0.35 -1.61 2.99; O -2.90 -1.65 -0.69; O 2.32 -2.29 1.25", "imaginary_wavenumber_cm⁻¹": 146}, "end": {"hydrogen_is": "H on metal", "hydrogen": [{"nearest_O_Å": 2.348, "its_metals": "Zn at 1.76 Å (4 O), In at 1.85 Å (5 O)", "Bader_charge_e": -0.4}]}, "end_over_the_start_eV": {"r²SCAN": 0.41, "HSE06": 0.43, "DD-PBE0": 0.44, "HISS": 0.49, "HSE06, relaxed": 0.43}, "barrier_eV": {"r²SCAN": 0.75, "HSE06": 0.79, "DD-PBE0": 0.8, "HISS": 0.87, "HSE06, relaxed": 0.8}, "barrier's_range_across_methods": {"eV": 0.11, "percent_of_their_mean": 14}, "zero-point_change_eV": -0.04, "other_saddles_that_slow_it": [{"over_r²SCAN's_highest_eV": {"r²SCAN": -0.02, "HSE06": 0.0, "DD-PBE0": 0.0, "HISS": 0.03}, "imaginary_wavenumber_cm⁻¹": 310, "zero-point_change_eV": -0.06, "prefactor_THz": {"100 °C": 8.9, "250 °C": 5.9, "400 °C": 4.8}}], "rates": {"100 °C": {"prefactor_THz": 4.6, "log10_of_the_rate_per_second": {"r²SCAN": 2.4, "HSE06": 1.9, "DD-PBE0": 1.6, "HISS": 0.6, "HSE06, relaxed": 1.7}, "range_in_decades": 1.8, "H's_rate_over_D's": 1.4}, "250 °C": {"prefactor_THz": 3.7, "log10_of_the_rate_per_second": {"r²SCAN": 5.1, "HSE06": 4.8, "DD-PBE0": 4.6, "HISS": 3.9, "HSE06, relaxed": 4.6}, "range_in_decades": 1.3, "H's_rate_over_D's": 1.3}, "400 °C": {"prefactor_THz": 3.4, "log10_of_the_rate_per_second": {"r²SCAN": 6.7, "HSE06": 6.4, "DD-PBE0": 6.3, "HISS": 5.7, "HSE06, relaxed": 6.3}, "range_in_decades": 1.0, "H's_rate_over_D's": 1.2}}, "notes": ["Its rates, and H's over D's (in r²SCAN), count the other saddle given too, while the barrier and the prefactor beside them are those of r²SCAN's highest alone. A height over it is from single points at both saddles, as the search left them, with spin tested only at a narrow gap. Relaxed HSE06 takes HSE06's."]}, {"hop": "from H on metal to a hydroxyl", "saddles_on_the_way": 1, "H_moves_Å": [2.69], "film's_change": {"furthest_move": "Zn by 0.53 Å", "move_over_0.5_Å": "1 Zn", "bonds_broken": "1 In–O and 1 Zn–O"}, "saddle": {"its_unstable_mode_moves_most": "H", "hydrogen": [{"nearest_O_Å": 1.472, "its_metals": "In at 1.84 Å (4 O), In at 2.00 Å (5 O)", "Bader_charge_e": -0.1}], "atoms_within_3.5_Å_of_the_moving_H_xyz": "H 0.00 0.00 0.00; O -1.06 -0.64 0.79; In 1.84 0.07 -0.07; In -0.86 1.55 0.92; O -0.84 -0.01 -2.47; O 1.60 -0.90 2.00; O 2.03 -1.62 -1.31; O -2.24 1.68 -0.83; Zn -2.24 -1.99 0.09; Si -1.39 1.51 -2.20; In -0.21 -1.83 2.39; Zn 0.90 -0.96 -2.80; O -0.02 2.46 -1.89; O 2.16 0.92 -2.25; O 0.46 1.81 2.70", "imaginary_wavenumber_cm⁻¹": 1101}, "end": {"hydrogen_is": "a hydroxyl", "hydrogen": [{"nearest_O_Å": 0.966, "next_O_Å": 2.35, "between_those_O_Å": 3.08, "nearest_O's_metals": "Zn at 1.95 Å (4 O), In at 2.25 Å (5 O), In at 2.57 Å (5 O)", "Bader_charge_e": 0.56}], "trapped_electrons": {"of_the_highest_filled_level": "In with 4 O has 19% (and gains 0.55 e), In with 5 O has 19% (and gains 0.54 e)", "closest_of_those_metals": "In–In at 2.81 Å, against 3.14 in the perfect film"}}, "end_over_the_start_eV": {"r²SCAN": -0.15, "HSE06": -0.23, "DD-PBE0": -0.21, "HISS": -0.12}, "barrier_eV": {"r²SCAN": 1.15, "HSE06": 1.19, "DD-PBE0": 1.23, "HISS": 1.38, "HSE06, relaxed": 1.21}, "barrier's_range_across_methods": {"eV": 0.23, "percent_of_their_mean": 19}, "zero-point_change_eV": -0.08, "rates": {"100 °C": {"prefactor_THz": 200.0, "log10_of_the_rate_per_second": {"r²SCAN": -1.2, "HSE06": -1.8, "DD-PBE0": -2.3, "HISS": -4.3, "HSE06, relaxed": -2.0}, "range_in_decades": 3.1, "H's_rate_over_D's": 3.1}, "250 °C": {"prefactor_THz": 84.0, "log10_of_the_rate_per_second": {"r²SCAN": 2.9, "HSE06": 2.4, "DD-PBE0": 2.1, "HISS": 0.6, "HSE06, relaxed": 2.3}, "range_in_decades": 2.2, "H's_rate_over_D's": 2.0}, "400 °C": {"prefactor_THz": 59.0, "log10_of_the_rate_per_second": {"r²SCAN": 5.2, "HSE06": 4.8, "DD-PBE0": 4.5, "HISS": 3.5, "HSE06, relaxed": 4.7}, "range_in_decades": 1.7, "H's_rate_over_D's": 1.7}}, "notes": ["At the end, relaxing in HSE06 led to another structure, with a move of 1.6 Å, so that has no value."]}]}], "note_on_the_runs": "A run of rough relaxations has up to four, with the time of all and the steps of the longest.", "run_times": ["rough r²SCAN relaxations of a search, in our DFT code, 11 runs (146 atoms): 143 to 1,096 s each on 4 vCPUs (AMD EPYC, Intel Xeon).", "rough r²SCAN bands, with their saddles and descents, in our DFT code, 45 runs (146 atoms): 238 to 3,060 s each on 4 vCPUs (AMD EPYC, Intel Xeon).", "r²SCAN saddle search and single point, in our DFT code, 6 runs (146 atoms): 143 to 437 s each on 8 vCPUs (AMD EPYC, Intel Xeon).", "single points in HSE06, DD-PBE0, HISS, with the search for lower states, in our DFT code, 10 runs (146 atoms): 472 to 1,107 s each on 16 vCPUs (AMD EPYC, Intel Xeon).", "HSE06 saddle search and single point, in our DFT code, 5 runs (146 atoms): 520 to 1,014 s each on 16 vCPUs (AMD EPYC, Intel Xeon).", "r²SCAN relaxation and single point, in our DFT code, 5 runs (146 atoms): 117 to 287 s each on 8 vCPUs (AMD EPYC, Intel Xeon).", "HSE06 relaxation and single point, in our DFT code, 5 runs (146 atoms): 289 to 605 s each on 16 vCPUs (AMD EPYC, Intel Xeon).", "the whole cell's rough r²SCAN force constants, by finite differences, in our DFT code, 8 runs (146 atoms): 117 to 151 s each on one H100.", "single points with the search for lower states, in our DFT code, with no result as it stopped with an error: 3 s on one H100.", "single points in r²SCAN, HSE06, DD-PBE0, HISS, with the search for lower states, in our DFT code (146 atoms): 828 s on 16 vCPUs (Intel Xeon).", "single points in r²SCAN, HSE06, DD-PBE0, HISS, with the search for lower states, in our DFT code (146 atoms): 37 s on one H100."]}